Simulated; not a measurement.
{"fragment": "CHNH", "formula": "CH2N", "face": "hexagonal MoSi₂(10-11)", "about": "Part of a network of reactions for the thermal atomic layer deposition of MoSi2 on itself. The slab was cut from the crystal at rev-vdW-DF2's lattice (a = 4.612, c = 6.600 Å), and is 6.8 Å thick, with its lowest 45% of atoms held and Si outermost. In rev-vdW-DF2 it had the lowest surface energy, by only 0.7%, of 24 endings of 6 low-index faces that aren't polar, each in its smallest cell, at chemical potentials midway between those of the film's equilibria with its two neighbouring solids. In rev-vdW-DF2's tests of this slab with Cl, CO and an adatom, a finer k-mesh than the energies' moved an energy of adsorption by up to 0.02 eV (1.5%), a wider cell (where the site was the same) by 0.02 eV (1.3%), and more held layers by 0.03 eV (2.0%), where the percentages are of those energies' mean size. The solid MoSi2 of a cycle's reactions is the usual form, against which this one's static energy is +0.028 eV an atom in rev-vdW-DF2. The film is taken to be this form of the crystal, though it may grow in another, or be amorphous.", "method": "Plane-wave PAW DFT. rev-vdW-DF2 made the structures and vibrations, from starts that learned potentials proposed, and r²SCAN+rVV10, optB88-vdW and RPBE are single points on those structures. optB88-vdW is close kin to rev-vdW-DF2, so their agreement shows little, and RPBE has no dispersion, so it binds large fragments too weakly. A star marks what is adsorbed. Each fragment is alone in its cell on a clean face, where a film that grows is crowded and rough. Energies are electronic, with no zero-point energy unless they say so. The slab is Mo18Si42, with its lowest 27 atoms held, in a cell of 1.07 nm² by 22.5 Å, with a dipole correction. Its k-mesh is 2×2 shifted for structures and 3×3 for energies, which are extrapolated from a Gaussian smearing of 0.2 eV. Each energy had a search for lower electronic states. rev-vdW-DF2's also tested for a magnet, and the other methods have spin only where it found one. Free molecules and solids were relaxed in rev-vdW-DF2 too, in cells and meshes of their own, and each method has one cutoff for them and the slab. Atoms count as bonded within 1.22 times the sum of their covalent radii plus 0.1 Å, and hollows of different stacking aren't told apart. Wavenumbers are with the slab held still, so by the reduced mass the stretch of a bond to one of its atoms is too low, by up to about half where that atom is much the lighter.", "search": "The learned potential PET-MAD relaxed 40 starts, which were made by docking it at random sites. It then tried 16 changes to the lowest. Another learned potential relaxed 96 more starts. DFT relaxed 5 of the proposed structures.", "known_errors": ["Against 9 binding energies of H, O and small molecules on Ru, Rh and Ir, derived from measurements, the mean absolute error was 0.33 eV (29% of the mean size) in rev-vdW-DF2, 0.49 (43%) in r²SCAN+rVV10, 0.33 (29%) in optB88-vdW and 0.29 (25%) in RPBE. In rev-vdW-DF2, all of them were too strong. RPBE's error is mostly that of NH₃ and two alkanes, which it binds too weakly or not at all. In rev-vdW-DF2, 7 differences between them of over 0.2 eV (0.61 on average) were 25% off, and 100% had the right sign. So rev-vdW-DF2 missed our pass mark (0.2 eV and 25%, with differences under 50% off and 85% right in sign). Trends between faces are barely tested. No measured case had a halogen, a precursor or a large ligand, or was on Mo or a compound.", "A random 75 early fragments were searched again, about three times as hard and from another seed. In rev-vdW-DF2 that found a state over 0.1 eV lower (3% of a mean formation energy) in 6 of them, by at most 0.8 eV. The larger ones among them had had about 50 to 65 starts on PET-MAD, where later ones have 112."], "formation_energy_eV": {"reaction": "CH4(g) + NH3(g) → CHNH* + 2.5 H2(g)", "rev-vdW-DF2": 0.65, "r²SCAN+rVV10": 0.81, "optB88-vdW": 0.61, "RPBE": 1.56, "range": "0.95 eV, 105% of their mean size (0.20 eV without RPBE)", "signs": "agree"}, "in_rev-vdW-DF2": {"bonded": "C to 1 Mo and 1 Si; N to 1 Mo and 1 Si", "bonds_to_the_slab_Å": {"C1–Si(s)": [1.89], "C1–Mo(s)": [2.36], "N3–Si(s)": [1.87], "N3–Mo(s)": [2.31]}, "own_bonds_Å": {"C1–H2": 1.1, "C1–N3": 1.49, "N3–H4": 1.02}, "bader_charge_e": -1.57, "bader_charges_e": {"C1": -0.61, "H2": 0.04, "N3": -1.37, "H4": 0.38}, "work_function_eV": {"clean": 5.07, "with_it": 4.63}, "d_band_centre_of_the_bonded_atoms_when_clean_eV": -0.19, "largest_move_of_a_slab_atom_Å": 0.45, "wavenumbers_cm-1": "316 342 451 479 622 753 777 881 1133 1270 2998 3385", "poses_and_their_eV_above_it_on_the_structures_mesh": [["C to 1 Mo and 1 Si; N to 1 Mo and 1 Si", 0.0], ["C to 1 Mo and 1 Si; N to 1 Mo and 1 Si", 0.1], ["C to 1 Mo and 1 Si; N to 1 Mo and 1 Si", 0.16], ["C to 1 Mo and 1 Si; N to 1 Si", 0.63], ["C to 1 Mo and 1 Si; N to 2 Si", 0.67]], "structure_Å": "C1 0.00 0.00 0.38; H2 0.59 -0.21 1.28; N3 -0.77 1.27 0.52; H4 -0.60 1.70 1.43; Mo(s) 1.25 -0.09 -1.63; Si(s) -0.98 -1.37 -0.47; Mo(s) -0.10 2.69 -1.18; Si(s) -2.58 1.15 0.06"}, "run_times": ["a search for a fragment's poses with the learned potential PET-MAD (64 atoms): 224 s on 16 vCPUs (Intel Xeon).", "relaxations with a learned potential, and not DFT (64 atoms): 20 s on one shared H100.", "rev-vdW-DF2 relaxation of a slab, 6 runs (60 to 64 atoms): 35 to 147 s each on 16 vCPUs (AMD EPYC, Intel Xeon).", "rev-vdW-DF2 single point on a slab, with a search for lower electronic states, 3 runs (60 to 64 atoms): 17 to 202 s each on 16 vCPUs (AMD EPYC, Intel Xeon).", "r²SCAN+rVV10 single point on a slab, with a search for lower electronic states, 2 runs (60 to 64 atoms): 61 to 230 s each on 16 vCPUs (AMD EPYC, Intel Xeon).", "optB88-vdW single point on a slab, with a search for lower electronic states, 2 runs (60 to 64 atoms): 77 to 101 s each on 16 vCPUs (Intel Xeon).", "RPBE single point on a slab, with a search for lower electronic states, 2 runs (60 to 64 atoms): 34 to 43 s each on 16 vCPUs (Intel Xeon).", "rev-vdW-DF2 force constants of an adsorbate by finite differences in the DFT code (64 atoms): 176 s on 16 vCPUs (AMD EPYC)."]}